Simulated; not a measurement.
{"series": "Scattering at the faces of CoSi2 (fluorite), flat and bare", "what_changes": "the face", "about": "These values are gathered from the members' own records, and the series may have further members that aren't given here. A pair of members is compared in the methods that have both. The methods disagree on it if two put it in opposite orders, each by more than any stated margin, and it's otherwise too close to tell if one is within that margin. Signs are counted likewise. A percentage is null where the mean size is within the margin. Agreement between methods doesn't show that they're right.", "quantities": [{"quantity": "drift_lost", "methods_and_checks": ["Plane-wave PAW DFT in the DFT code gave the probabilities with which the face reflects each Bloch state at the Fermi level of a half-infinite crystal into each other one. Boltzmann's equation then gave what that costs a current along the face, with the crystal's own band velocities and one mean free path for all states. Nothing is fitted. Each face is flat, and was relaxed in r²SCAN in its smallest repeat. All methods share those structures. Faces and their endings were chosen by their geometry, and not by their energies. drift_lost is 0 for a face that keeps every electron's velocity along it, and 1 for a diffuse one, and it passes 1 where electrons are turned back. One minus it is the specularity that gives a thick film the same resistivity under Fuchs' boundary condition on this crystal's own Fermi surface. That isn't the one that the free-electron formula would fit, nor the share that keeps its wavevector. The added resistivity times the thickness is for one such face on a film that is much thicker than the mean free path, and doesn't depend on that path. Both are means over the current's directions in the face, unless one is named. A point defect's cross-section is the rise in drift_lost over the flat bare face's, times the area for each defect. The atoms are frozen. Left out are roughness on scales beyond the cell, any conduction by surface states or by a covering layer itself, collisions while an electron lingers at the face, and a thin film's own quantised bands. This method missed its lab check. The main method differed from 14 measured rises in resistivity of thin single-crystal films, of 6 elemental metals, by a factor of 1.8 on average (all too low), with a guessed roughness or cover and the other face diffuse. In the one magnet it was over fourfold too low. It differed from 12 measured effects of covering or roughening a face by a factor of 2.0 on average, and on differences between one metal's covers did hardly better than predicting none. Nearly all of those measurements are from one laboratory. No compound has a firm check. Earlier calculations of scattering at faces missed too. For adsorbates in eight small cells, a cutoff of 570 eV, a thicker slab and a denser self-consistent mesh each moved drift_lost by at most 1.5%, four times the summed k-points by at most 3% (but one bare face's by 7%), and a deeper and finer relaxation by at most 6%. Cells 1.5 times as wide moved it by at most 3% for four rough faces and by +13% for an oxidised one, and raised four lone adsorbates' cross-sections by 0 to 23%. A smearing of 0.2 eV can itself change a face's reflections. Quantum wave packets, in tight-binding models fitted to DFT, were run on wide unrelaxed films 4 to 10 nm thick, with a lifetime of 15 fs. Their rise over the bulk's resistivity was the following multiple of this model's for the same finite film: 1.07 to 1.4 for rough Cu(111) and Cu(100), 1.4 to 1.6 for rough Rh(111), 1.6 to 2.4 for rough Mo(100), 0.8 to 0.9 for flat Cu(111), 1.2 to 1.3 for flat Rh(111), and 1.6 to 1.9 for flat Mo(100). On flat Cu(100) they gave a rise of 2 to 4%, where this model gives under 0.5%."], "members": [{"member": "CoSi2(111), ending in Si that lies 0.77 Å above the next layer, of Co", "r²SCAN": 0.31, "PBEsol": 0.333, "LAK": 0.293}, {"member": "CoSi2(111), ending in Si that lies 1.53 Å above the next layer, of Si", "r²SCAN": 0.315, "PBEsol": 0.342, "LAK": 0.293}, {"member": "CoSi2(100), ending in Co", "r²SCAN": 0.347, "PBEsol": 0.368, "LAK": 0.299}, {"member": "CoSi2(100), ending in Si", "note": "In this cell the flat bare face is unreconstructed, though in a wider one it reconstructs, and its drift_lost in r²SCAN is then 0.63 at the Fermi level.", "r²SCAN": 0.06, "PBEsol": 0.085, "LAK": 0.048}, {"member": "CoSi2(110)", "note": "In this cell the flat bare face is unreconstructed, though in a wider one it reconstructs, and its drift_lost in r²SCAN is then 0.30 at the Fermi level.", "r²SCAN": 0.257, "PBEsol": 0.262, "LAK": 0.247}, {"member": "CoSi2(210), ending in Co", "r²SCAN": 0.735, "PBEsol": 0.77, "LAK": 0.708}, {"member": "CoSi2(210), ending in Si", "r²SCAN": 0.816, "PBEsol": 0.854, "LAK": 0.793}, {"member": "CoSi2(211)", "r²SCAN": 0.491, "PBEsol": 0.529, "LAK": 0.461}], "agreement": {"margin": 0.02, "all methods": {"on_each_member's_sign": {"agree": 8, "disagree": 0}, "on_each_pair's_order": {"agree": 25, "disagree": 0, "too_close_to_tell": 3}}, "PBEsol against r²SCAN": {"on_each_member's_sign": {"agree": 8, "disagree": 0}, "on_each_pair's_order": {"agree": 27, "disagree": 0, "too_close_to_tell": 1}, "mean_difference": 0.0265, "mean_absolute_difference_as_percent_of_the_mean_size": 6.4, "mean_absolute_difference_in_changes_between_members_as_percent_of_their_mean_size": 4.3}, "LAK against r²SCAN": {"on_each_member's_sign": {"agree": 8, "disagree": 0}, "on_each_pair's_order": {"agree": 25, "disagree": 0, "too_close_to_tell": 3}, "mean_difference": -0.0236, "mean_absolute_difference_as_percent_of_the_mean_size": 5.7, "mean_absolute_difference_in_changes_between_members_as_percent_of_their_mean_size": 4.7}}}, {"quantity": "one face's added resistivity times the film's thickness, in µΩ cm nm", "methods_and_checks": ["Plane-wave PAW DFT in the DFT code gave the probabilities with which the face reflects each Bloch state at the Fermi level of a half-infinite crystal into each other one. Boltzmann's equation then gave what that costs a current along the face, with the crystal's own band velocities and one mean free path for all states. Nothing is fitted. Each face is flat, and was relaxed in r²SCAN in its smallest repeat. All methods share those structures. Faces and their endings were chosen by their geometry, and not by their energies. drift_lost is 0 for a face that keeps every electron's velocity along it, and 1 for a diffuse one, and it passes 1 where electrons are turned back. One minus it is the specularity that gives a thick film the same resistivity under Fuchs' boundary condition on this crystal's own Fermi surface. That isn't the one that the free-electron formula would fit, nor the share that keeps its wavevector. The added resistivity times the thickness is for one such face on a film that is much thicker than the mean free path, and doesn't depend on that path. Both are means over the current's directions in the face, unless one is named. A point defect's cross-section is the rise in drift_lost over the flat bare face's, times the area for each defect. The atoms are frozen. Left out are roughness on scales beyond the cell, any conduction by surface states or by a covering layer itself, collisions while an electron lingers at the face, and a thin film's own quantised bands. This method missed its lab check. The main method differed from 14 measured rises in resistivity of thin single-crystal films, of 6 elemental metals, by a factor of 1.8 on average (all too low), with a guessed roughness or cover and the other face diffuse. In the one magnet it was over fourfold too low. It differed from 12 measured effects of covering or roughening a face by a factor of 2.0 on average, and on differences between one metal's covers did hardly better than predicting none. Nearly all of those measurements are from one laboratory. No compound has a firm check. Earlier calculations of scattering at faces missed too. For adsorbates in eight small cells, a cutoff of 570 eV, a thicker slab and a denser self-consistent mesh each moved drift_lost by at most 1.5%, four times the summed k-points by at most 3% (but one bare face's by 7%), and a deeper and finer relaxation by at most 6%. Cells 1.5 times as wide moved it by at most 3% for four rough faces and by +13% for an oxidised one, and raised four lone adsorbates' cross-sections by 0 to 23%. A smearing of 0.2 eV can itself change a face's reflections. Quantum wave packets, in tight-binding models fitted to DFT, were run on wide unrelaxed films 4 to 10 nm thick, with a lifetime of 15 fs. Their rise over the bulk's resistivity was the following multiple of this model's for the same finite film: 1.07 to 1.4 for rough Cu(111) and Cu(100), 1.4 to 1.6 for rough Rh(111), 1.6 to 2.4 for rough Mo(100), 0.8 to 0.9 for flat Cu(111), 1.2 to 1.3 for flat Rh(111), and 1.6 to 1.9 for flat Mo(100). On flat Cu(100) they gave a rise of 2 to 4%, where this model gives under 0.5%."], "members": [{"member": "CoSi2(111), ending in Si that lies 0.77 Å above the next layer, of Co", "r²SCAN": 5.85, "PBEsol": 6.18, "LAK": 5.57}, {"member": "CoSi2(111), ending in Si that lies 1.53 Å above the next layer, of Si", "r²SCAN": 5.94, "PBEsol": 6.36, "LAK": 5.59}, {"member": "CoSi2(100), ending in Co", "r²SCAN": 5.68, "PBEsol": 6.09, "LAK": 4.87}, {"member": "CoSi2(100), ending in Si", "note": "In this cell the flat bare face is unreconstructed, though in a wider one it reconstructs, and its drift_lost in r²SCAN is then 0.63 at the Fermi level.", "r²SCAN": 0.99, "PBEsol": 1.4, "LAK": 0.78}, {"member": "CoSi2(110)", "note": "In this cell the flat bare face is unreconstructed, though in a wider one it reconstructs, and its drift_lost in r²SCAN is then 0.30 at the Fermi level.", "r²SCAN": 4.46, "PBEsol": 4.44, "LAK": 4.35}, {"member": "CoSi2(210), ending in Co", "r²SCAN": 12.57, "PBEsol": 13.08, "LAK": 12.17}, {"member": "CoSi2(210), ending in Si", "r²SCAN": 13.96, "PBEsol": 14.5, "LAK": 13.65}, {"member": "CoSi2(211)", "r²SCAN": 8.82, "PBEsol": 9.35, "LAK": 8.37}], "agreement": {"margin": 0.3, "all methods": {"on_each_member's_sign": {"agree": 8, "disagree": 0}, "on_each_pair's_order": {"agree": 25, "disagree": 0, "too_close_to_tell": 3}}, "PBEsol against r²SCAN": {"on_each_member's_sign": {"agree": 8, "disagree": 0}, "on_each_pair's_order": {"agree": 25, "disagree": 0, "too_close_to_tell": 3}, "mean_difference": 0.391, "mean_absolute_difference_as_percent_of_the_mean_size": 5.4, "mean_absolute_difference_in_changes_between_members_as_percent_of_their_mean_size": 3.7}, "LAK against r²SCAN": {"on_each_member's_sign": {"agree": 8, "disagree": 0}, "on_each_pair's_order": {"agree": 25, "disagree": 0, "too_close_to_tell": 3}, "mean_difference": -0.365, "mean_absolute_difference_as_percent_of_the_mean_size": 5.0, "mean_absolute_difference_in_changes_between_members_as_percent_of_their_mean_size": 4.6}}}]}